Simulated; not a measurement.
{"series": "Ta adatoms on α-quartz SiO₂(0001), with different endings", "what_changes": "the surface's ending", "about": "These values are gathered from the members' own records, and the series may have further members that aren't given here. A pair of members is compared in the methods that have both. The methods disagree on it if two put it in opposite orders, each by more than any stated margin, and it's otherwise too close to tell if one is within that margin. Signs are counted likewise. A percentage is null where the mean size is within the margin. Agreement between methods doesn't show that they're right.", "quantities": [{"quantity": "adsorption energy, in eV", "methods_and_checks": ["Plane-wave PAW in the DFT code. Sites and paths were searched on a learned potential that was corrected to each member's first method, and were converged in every semilocal one, while any hybrid's values are single points. An adsorption energy is from the clean slab and the free atom, and is negative where the atom binds. Against 26 measured adsorption energies of metal atoms, nearly all on metals, r²SCAN+rVV10's median error is 26% (0.53 eV; always guessing the measured median gives 15%), and it binds too strongly in 21. That misses our mark of 10%."], "members": [{"member": "bare α-quartz SiO₂(0001), closed by siloxane bridges", "note": "Its own record lists a doubt, and the adatom is only metastable on the surface. A rearranged structure has an adsorption energy of -2.83 eV in r²SCAN+rVV10.", "r²SCAN+rVV10": -0.338, "rev-vdW-DF2": -0.248, "PBEsol": -0.257, "HSE06+D3(BJ)": -0.366}, {"member": "α-quartz SiO₂(0001) with 9.7 geminal silanols per nm²", "note": "Its own record lists a doubt, and the adatom is only metastable on the surface. A rearranged structure has an adsorption energy of -6.95 eV in r²SCAN+rVV10. ", "r²SCAN+rVV10": -4.084, "rev-vdW-DF2": -3.879, "PBEsol": -4.221, "HSE06+D3(BJ)": -3.859}], "agreement": {"margin": 0.02, "all methods": {"on_each_member's_sign": {"agree": 2, "disagree": 0}, "on_each_pair's_order": {"agree": 1, "disagree": 0}}, "rev-vdW-DF2 against r²SCAN+rVV10": {"on_each_member's_sign": {"agree": 2, "disagree": 0}, "on_each_pair's_order": {"agree": 1, "disagree": 0}, "mean_difference": 0.147, "mean_absolute_difference_as_percent_of_the_mean_size": 6.7, "mean_absolute_difference_in_changes_between_members_as_percent_of_their_mean_size": 3.1}, "PBEsol against r²SCAN+rVV10": {"on_each_member's_sign": {"agree": 2, "disagree": 0}, "on_each_pair's_order": {"agree": 1, "disagree": 0}, "mean_difference": -0.028, "mean_absolute_difference_as_percent_of_the_mean_size": 4.9, "mean_absolute_difference_in_changes_between_members_as_percent_of_their_mean_size": 5.8}, "HSE06+D3(BJ) against r²SCAN+rVV10": {"on_each_member's_sign": {"agree": 2, "disagree": 0}, "on_each_pair's_order": {"agree": 1, "disagree": 0}, "mean_difference": 0.0985, "mean_absolute_difference_as_percent_of_the_mean_size": 5.7, "mean_absolute_difference_in_changes_between_members_as_percent_of_their_mean_size": 6.8}}}]}